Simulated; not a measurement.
{"formula": "LiLaTiO4", "space_group": "P4/nmm", "property": "band gap under pressure", "method": {"name": "r²SCAN, from cells of slightly less and more volume with the shape and atoms relaxed, at 0 K", "program": "dft", "known_error": "In our tests of r²SCAN on nine mostly stiff crystals without moments, the gap's dE/d ln V was on average 1.0 eV from the measured one and its dE/dP 7 meV per GPa, though a soft crystal's error per GPa can be many times that."}, "notes": ["The remaining notes are on the crystal's structure and ground state.", "The gap in r²SCAN is typically 20 to 30% too narrow, by our tests."], "structure": {"origin_choice": 2, "cell": {"a": 3.746, "c": 12.233}, "sites": [["Li", "2a", 0.75, 0.25, 0], ["La", "2c", 0.25, 0.25, 0.3816], ["Ti", "2c", 0.25, 0.25, 0.7965], ["O", "2c", 0.25, 0.25, 0.5768], ["O", "2c", 0.25, 0.25, 0.9416], ["O", "4f", 0.75, 0.25, 0.2428]], "relaxed_in": "r²SCAN", "starting_structure": "a measured one from the Crystallography Open Database"}, "values": {"gap_slope_with_pressure_meV_per_GPa": 22.0, "gap_slope_with_log_volume_eV": -2.67, "least_direct_gap_slope_with_log_volume_eV": -2.8, "hydrostatic_bulk_modulus_GPa": 122}, "ground_state": {"method": "r²SCAN", "program": "dft", "energy_above_hull_meV_per_atom": 23, "band_gap_eV": 2.84, "magnetic_order": "none"}, "notes_on_the_results": {"notes": ["With 2% less and more volume (steps of 0.02 in ln V), and the shape and atoms relaxed, the pressure changes by +2.47 and −2.40 GPa, which is a bulk modulus of 122 GPa. Each 1% of volume changes a by 0.11% and c by 0.77%.", "The r²SCAN gap changes by +54 meV when squeezed and by −53 meV when stretched, so dE/d ln V is −2.67 eV and dE/dP is 22.0 meV per GPa.", "The least direct gap changes by +56 meV when squeezed and by −56 meV when stretched, so its dE/d ln V is −2.80 eV and its dE/dP is 23.0 meV per GPa."]}, "run_times": {"this_property": ["r²SCAN relaxation in a fixed cell, 7 runs (14 atoms, 200 k-points): from 9 s (2 steps) to 18 s (4 steps) on 16 vCPUs (AMD EPYC), summing to 94 s.", "r²SCAN single point with band energies, 3 runs (14 atoms, 50 k-points): from 12 s (bands at 26 k-points) to 13 s (bands at 25 k-points) on 4 vCPUs (AMD EPYC), summing to 38 s.", "Together these used 28 vCPU-minutes."]}}